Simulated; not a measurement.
{"formula": "Au3Sb2F18", "space_group": "P2_1/c", "property": "altermagnetism and spin splitting", "method": {"name": "r²SCAN+rVV10", "program": "dft", "known_error": "Its classing of a given order agreed with a second analysis for all 137 antiferromagnets in our tests, and r²SCAN overstated the largest splitting by 40% in the one metal that we set against photoemission (Yang et al., arXiv:2405.12575)."}, "notes": ["These values belong to the calculated collinear order, which may well not be the real one, and another order would have others.", "A mean splitting is over a k-mesh with points where symmetry allows no splitting, which in our tests made it typically 5% too low, and can hide most of a small one.", "The remaining notes are on the crystal's structure and ground state.", "Without a U, the gap in r²SCAN+rVV10 of a compound with moments on an open d shell can be several times too narrow.", "With spin–orbit coupling a gap in r²SCAN+rVV10 is usually too narrow, so it needn't be nearer the real one than the gap without.", "r²SCAN+rVV10 can choose the wrong magnetic order, or give one to a crystal that really has none."], "caution": "The crystal's structure or ground state is in some doubt; see the notes after the results.", "values": {"is_altermagnet": true, "largest_spin_moment_within_a_sphere_μB": 0.56, "wave_type": "d", "mean_splitting_in_the_top_1_eV_of_filled_states_eV": 0.003, "mean_splitting_in_the_bottom_1_eV_of_empty_states_eV": 0.006, "largest_splitting_in_those_filled_states_eV": 0.022, "is_clearly_below_other_sorts_of_order": false, "best_other_order_less_best_altermagnet_meV_per_magnetic_atom": 0.0}, "structure": {"cell": {"a": 8.92, "b": 8.259, "c": 9.892, "beta": 118.49}, "sites": [["Au", "2a", 0, 0, 0], ["Au", "4e", 0.1706, 0.1696, 0.3672], ["Sb", "4e", 0.3638, 0.6247, 0.2259], ["F", "4e", 0.0948, 0.2107, 0.6836], ["F", "4e", 0.1393, 0.5241, 0.7435], ["F", "4e", 0.1674, 0.6296, 0.2518], ["F", "4e", 0.1972, 0.1324, 0.9859], ["F", "4e", 0.225, 0.03, 0.5497], ["F", "4e", 0.2588, 0.7151, 0.5737], ["F", "4e", 0.4356, 0.0609, 0.8481], ["F", "4e", 0.4588, 0.1026, 0.3233], ["F", "4e", 0.4819, 0.728, 0.8856]], "relaxed_in": "r²SCAN+rVV10", "starting_structure": "a measured one from the Crystallography Open Database"}, "ground_state": {"method": "r²SCAN+rVV10", "program": "dft", "energy_above_hull_meV_per_atom": 0, "magnetic_order": "antiferromagnetic"}, "notes_on_the_results": {"notes": ["In the calculated order, spins are opposed in all of the Au1–Au1 pairs at 6.44 Å and in none at 8.26 Å. An element's sites are numbered as they come in the structure. The real crystal's pattern can be another.", "It is an altermagnet, of d-wave type. No translation or inversion takes one spin's atoms to the other's, but a twofold screw rotation does. So the two spins' bands are split, with a sign that changes across two surfaces through Γ. Of the orders that were searched, the best that isn't an altermagnet lies within 0.5 meV per magnetic atom of it, which is too close to rank. That compares the best order of each sort on the structure and k-points of the search's rougher runs, and so leaves out what each gains by relaxing. The two oppose about the same shares of the near pairs of spins, so a list of orders by those shares may show them as one. An order that alternates from cell to cell is no altermagnet. For each of the 7 distinct ways to double the cell, the one that is most like this order was also run, with no atom moved from this order's own relaxed structure. The lowest of those, which alternates across the (100) planes, lies within 0.5 meV per magnetic atom of it, which is too close to rank. The energy that is given for the best other order counts the lowest of the doubled cells too.", "The splittings leave out spin–orbit coupling, and are between each band and the same band of the other spin at its k-point. The largest splitting found in the top 1 eV of the filled states is 0.022 eV, between −0.99 and −0.96 eV from the valence top, at a point near k = (0.1, 0.17, −0.2). Bands are paired in order of energy, which understates a splitting where they cross. Here k is in the reciprocal axes of the conventional cell. Spin–orbit coupling can quench or turn the moments of Au, so the real order is unsure.", "The remaining notes are on the crystal's structure and ground state.", "The ground state's band edges weren't searched for again with spin–orbit coupling, so its gap with that may be too wide."]}, "run_times": {"this_property": ["r²SCAN+rVV10 single point, 8 runs (spin-polarised): from 58 s (46 atoms, 48 k-points) to 2.0 min (92 atoms, 24 k-points) on 16 vCPUs (AMD EPYC), summing to 12 min."]}}